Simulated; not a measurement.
{"material": "amorphous SiO₂/largely crystalline HfO₂ with an oxide layer of 75% Ba and 25% B", "family": "dipole layers between amorphous silica and largely crystalline hafnia", "design": {"dopant": "B", "codopant": "Ba", "share": 75}, "added_cations_1e14_per_cm2": {"B": 1.81, "Ba": 5.44}, "method": "Learned potentials made this structure. NEP89 quenched the two films, and PET-MAD relaxed them, and then, with every mass set to 25 u, melted the middle of the stack at 5000 K, held it at 3200 K for 4.5 ps, cooled it to 1400 K in 9 ps and then to 100 K, and relaxed it. r²SCAN at 500 eV (PAW, Γ point, dipole correction) then relaxed it for up to 12 steps, towards 0.12 eV/Å. Atoms tagged 0 stayed where the potentials put them, and those tagged 2 moved as one body. The undoped stacks' and crystalline oxides' values were calculated beforehand in the DFT code, with the same PAW files. A threshold shift is the vacuum step of a blank, which is the same stack with a layer of HfO₂, less this stack's.", "check_against_measurements": "This method missed its check: for six elements, differences between mean shifts were 0.32 V off, where 0.25 was allowed and predicting no change gives 0.44. That supports a large change's direction, and not its size. The other quantities are unchecked. No measured shift was compared for B. No measured shift was compared for Ba.", "limits": "There is no silicon channel, gate metal or fixed charge, and the layer was put at the interface by hand. The potentials have no explicit long-range electrostatics. PET-MAD's energies favour large dipoles more than r²SCAN's do, so it probably exaggerates differences between layers. The slab's free faces can set its gap. The melt's height is fixed by an assumed volume for each oxide, which the added thickness mostly repeats.", "note": "This is one small glass. Its step scatters from glass to glass by 0.6 to 1.2 V, depending on the layer, so only the mean of many is a prediction. A state's shares are as the DFT code divides it among the atoms, and another division would give other shares.", "zero_of_the_shifts": "The blank only adds HfO₂ to HfO₂, which should shift nothing, yet its vacuum step lies 0.26 ± 0.05 V from that of the stack with no layer, for an unknown cause. So the zero of these shifts is unsure by about that much, and those from the blank were mostly more negative than the measured ones.", "threshold_shift_of_all_cells_V": {"mean": -1.201, "standard_error": 0.093, "cells": 127, "mean_from_the_stack_with_no_layer": -0.94}, "r2SCAN": {"vacuum_step_hafnia_less_silica_eV": -0.497, "slab_gap_eV": 3.761, "highest_filled_state_shares": {"O": 0.95, "Si": 0.0, "Hf": 0.05, "Ba": 0.0, "B": 0.0}, "lowest_empty_state_shares": {"O": 0.61, "Si": 0.14, "Hf": 0.02, "Ba": 0.23, "B": 0.0}, "threshold_shift_V": -0.996, "largest_force_left_eV_per_angstrom": 0.14, "dopants": {"B": {"effective_coordination_number": 2.96, "oxygen_bond_angstrom": 1.373, "share_of_its_oxygens_on_Si": 0.33, "share_of_its_oxygens_on_Hf": 0.67}, "Ba": {"effective_coordination_number": 4.55, "oxygen_bond_angstrom": 2.648, "share_of_its_oxygens_on_Si": 0.7, "share_of_its_oxygens_on_Hf": 0.39}}, "Si_O_Si_bridges": 41, "oxygens_on_one_Si": 14, "O_O_bonds": 0}, "HSE06_on_that_structure": {"vacuum_step_hafnia_less_silica_eV": -0.573, "slab_gap_eV": 4.696}, "structure_from_the_learned_potentials": {"cell_angstrom": [10.5, 10.5, 29.0], "elements": "O Si Si O O Si Si O O Si O O Si O O O O O Si O O O O O O O O O Si O O Si O O O Si Si O O O Si O O O Si O O Si O O Si Si Si O Si O O O O Si O O Si Si Si O Si Si O O O O Hf Hf O Hf Hf O O O Hf Hf O O O O O O O O O O Hf O O O Hf Hf Hf O O O O O O Hf O Hf O O O O O O O O O Hf Hf Hf O O O Hf O O O Hf O O Hf Hf Hf O O Hf O O Hf O O Hf O Hf Ba B Ba O O O Ba Ba O O O O Ba O Ba O B", "tags": "10001011111010010011000010101010111011110000100001011100011010100010011012111211221212221212222112122111222112121122222121111112121121222211112211111111111111111", "positions_angstrom": [[10.193, 0.318, 9.405], [2.773, 7.508, 5.914], [5.548, 6.995, 6.718], [3.584, 1.217, 7.659], [0.579, 0.273, 11.672], [3.217, 6.475, 8.424], [0.08, 4.451, 10.252], [4.566, 6.306, 14.115], [3.202, 7.216, 9.948], [2.624, 8.749, 10.365], [7.485, 2.571, 9.143], [2.497, 7.604, 7.513], [0.555, 1.306, 10.368], [8.548, 8.969, 5.756], [0.393, 4.509, 6.492], [0.225, 5.831, 13.504], [6.854, 7.806, 7.23], [10.115, 5.268, 8.855], [3.522, 1.106, 9.27], [2.67, 10.453, 14.341], [9.142, 8.653, 8.326], [6.147, 5.694, 5.956], [2.276, 0.732, 5.526], [8.913, 0.657, 7.293], [10.302, 2.772, 10.403], [10.33, 0.14, 5.148], [6.692, 1.216, 12.055], [8.212, 4.478, 7.2], [10.136, 9.462, 12.181], [4.796, 1.503, 5.376], [6.238, 9.182, 11.512], [2.027, 4.667, 6.446], [1.576, 4.73, 10.598], [8.646, 10.024, 12.035], [2.083, 1.6, 9.874], [0.05, 9.358, 8.746], [5.934, 3.227, 9.3], [3.51, 9.994, 9.767], [7.855, 2.158, 17.702], [2.563, 8.781, 12.028], [6.69, 4.342, 6.657], [7.545, 0.778, 5.032], [4.416, 7.71, 5.761], [2.776, 3.269, 6.036], [7.169, 2.174, 16.142], [5.593, 3.934, 7.799], [2.401, 5.958, 5.478], [9.656, 5.201, 7.308], [9.346, 6.672, 6.697], [1.414, 1.441, 18.358], [8.824, 0.057, 5.761], [3.74, 7.029, 15.25], [9.619, 6.362, 12.474], [1.107, 8.667, 9.75], [1.202, 10.078, 5.854], [2.55, 5.073, 7.934], [4.798, 6.534, 8.078], [9.48, 5.164, 11.273], [5.999, 4.347, 10.444], [6.364, 1.635, 5.789], [4.783, 2.06, 9.697], [6.475, 1.238, 7.372], [7.216, 10.436, 11.238], [3.366, 1.736, 6.143], [7.773, 1.135, 8.355], [0.888, 9.844, 7.444], [2.038, 9.163, 13.646], [8.456, 7.984, 7.022], [6.737, 3.186, 5.544], [2.48, 7.823, 14.455], [7.518, 0.083, 9.604], [1.851, 8.677, 5.26], [4.662, 3.107, 19.842], [4.654, 2.156, 23.542], [6.49, 2.026, 19.902], [8.164, 3.308, 19.805], [0.998, 8.656, 19.744], [2.902, 1.008, 23.966], [5.634, 2.868, 16.015], [0.481, 9.423, 17.959], [2.9, 10.073, 22.438], [6.406, 10.072, 22.437], [3.051, 2.06, 20.202], [4.653, 3.409, 21.96], [4.681, 8.216, 15.996], [6.405, 8.699, 23.907], [9.903, 8.698, 23.918], [8.164, 8.661, 21.955], [3.046, 9.598, 17.024], [2.901, 6.26, 23.967], [9.819, 2.11, 19.651], [4.653, 0.684, 22.151], [9.901, 4.818, 22.443], [8.153, 5.937, 22.147], [6.404, 1.007, 23.965], [2.893, 9.369, 20.216], [8.082, 8.518, 19.764], [4.653, 7.406, 23.539], [2.96, 5.561, 18.317], [1.145, 8.66, 21.955], [8.155, 3.411, 21.958], [9.901, 9.917, 20.284], [6.36, 9.891, 20.202], [0.379, 9.246, 13.645], [1.152, 0.688, 22.15], [2.9, 4.82, 22.445], [4.652, 5.934, 22.152], [1.33, 2.973, 19.831], [6.387, 4.558, 20.359], [6.404, 3.448, 23.913], [5.168, 9.465, 17.998], [8.155, 0.687, 22.146], [3.299, 2.217, 16.181], [10.003, 6.164, 16.802], [1.152, 3.409, 21.963], [2.899, 8.7, 23.907], [6.403, 6.259, 23.965], [8.155, 2.154, 23.54], [6.403, 4.821, 22.442], [6.344, 5.944, 18.84], [4.654, 8.659, 21.955], [7.576, 7.401, 18.096], [2.926, 4.582, 20.235], [6.468, 0.601, 18.402], [1.193, 4.312, 18.223], [4.801, 1.817, 17.98], [9.961, 4.505, 20.349], [8.155, 7.406, 23.538], [9.747, 7.382, 19.865], [9.899, 3.446, 23.916], [9.949, 0.65, 18.239], [2.003, 0.712, 16.567], [1.15, 7.408, 23.539], [1.539, 6.852, 18.991], [9.9, 6.255, 23.967], [9.903, 10.068, 22.44], [9.903, 1.003, 23.968], [1.15, 5.935, 22.151], [4.741, 8.579, 19.888], [8.159, 4.845, 18.517], [0.03, 0.96, 16.269], [10.148, 5.781, 18.705], [2.903, 3.449, 23.918], [1.152, 2.154, 23.545], [2.682, 5.81, 12.44], [4.554, 2.354, 16.717], [9.116, 8.311, 16.066], [8.09, 6.456, 12.938], [6.732, 0.581, 16.136], [10.032, 7.851, 11.724], [6.877, 6.938, 10.645], [7.369, 3.605, 12.607], [4.404, 6.973, 18.775], [8.093, 2.87, 15.053], [8.204, 10.002, 18.278], [3.039, 6.08, 16.366], [10.433, 4.111, 15.561], [4.776, 4.504, 18.312], [5.38, 10.244, 13.873], [6.422, 7.314, 20.321], [4.276, 9.08, 16.998]]}, "structure_after_r2SCAN": {"cell_angstrom": [10.5, 10.5, 29.0], "elements": "O Si Si O O Si Si O O Si O O Si O O O O O Si O O O O O O O O O Si O O Si O O O Si Si O O O Si O O O Si O O Si O O Si Si Si O Si O O O O Si O O Si Si Si O Si Si O O O O Hf Hf O Hf Hf O O O Hf Hf O O O O O O O O O O Hf O O O Hf Hf Hf O O O O O O Hf O Hf O O O O O O O O O Hf Hf Hf O O O Hf O O O Hf O O Hf Hf Hf O O Hf O O Hf O O Hf O Hf Ba B Ba O O O Ba Ba O O O O Ba O Ba O B", "tags": "10001011111010010011000010101010111011110000100001011100011010100010011012111211221212221212222112122111222112121122222121111112121121222211112211111111111111111", "positions_angstrom": [[10.235, 0.319, 9.413], [2.773, 7.508, 5.914], [5.548, 6.995, 6.718], [3.584, 1.217, 7.659], [0.663, 0.324, 11.662], [3.217, 6.475, 8.424], [0.099, 4.453, 10.223], [5.145, 6.573, 13.339], [3.228, 7.197, 9.923], [2.682, 8.749, 10.242], [7.497, 2.586, 9.115], [2.497, 7.604, 7.513], [0.604, 1.325, 10.348], [8.548, 8.969, 5.756], [0.393, 4.509, 6.492], [0.645, 5.962, 13.211], [6.854, 7.806, 7.23], [10.115, 5.268, 8.855], [3.566, 1.105, 9.254], [2.798, 10.55, 14.002], [9.142, 8.653, 8.326], [6.147, 5.694, 5.956], [2.276, 0.732, 5.526], [8.913, 0.657, 7.293], [10.341, 2.781, 10.371], [10.33, 0.14, 5.148], [6.967, 1.443, 11.955], [8.212, 4.478, 7.2], [10.269, 9.482, 12.13], [4.796, 1.503, 5.376], [6.278, 9.441, 11.61], [2.027, 4.667, 6.446], [1.61, 4.717, 10.514], [8.763, 10.036, 12.061], [2.14, 1.602, 9.878], [0.05, 9.358, 8.746], [5.952, 3.242, 9.308], [3.578, 9.98, 9.654], [8.58, 2.162, 17.165], [2.686, 8.811, 11.857], [6.69, 4.342, 6.657], [7.545, 0.778, 5.032], [4.416, 7.71, 5.761], [2.776, 3.269, 6.036], [7.92, 2.1, 15.618], [5.593, 3.934, 7.799], [2.401, 5.958, 5.478], [9.656, 5.201, 7.308], [9.346, 6.672, 6.697], [2.119, 1.623, 17.81], [8.824, 0.057, 5.761], [4.438, 7.124, 14.673], [9.872, 6.427, 12.372], [1.155, 8.668, 9.69], [1.202, 10.078, 5.854], [2.55, 5.073, 7.934], [4.798, 6.534, 8.078], [9.538, 5.181, 11.28], [5.965, 4.354, 10.456], [6.364, 1.635, 5.789], [4.819, 2.047, 9.704], [6.475, 1.238, 7.372], [7.375, 10.565, 11.253], [3.366, 1.736, 6.143], [7.773, 1.135, 8.355], [0.888, 9.844, 7.444], [2.289, 9.15, 13.435], [8.456, 7.984, 7.022], [6.737, 3.186, 5.544], [3.044, 7.925, 14.194], [7.601, 0.098, 9.607], [1.851, 8.677, 5.26], [5.409, 3.122, 19.269], [5.427, 2.191, 22.956], [7.24, 2.045, 19.36], [8.898, 3.35, 19.24], [1.803, 8.711, 19.148], [3.676, 1.042, 23.38], [6.364, 2.784, 15.379], [1.508, 9.659, 17.378], [3.674, 10.108, 21.852], [7.179, 10.106, 21.85], [3.789, 2.122, 19.632], [5.426, 3.444, 21.374], [5.506, 8.17, 15.429], [7.179, 8.734, 23.32], [10.677, 8.733, 23.332], [8.938, 8.696, 21.369], [4.018, 9.759, 16.32], [3.674, 6.295, 23.381], [10.538, 2.166, 19.128], [5.427, 0.719, 21.565], [10.674, 4.853, 21.856], [8.926, 5.971, 21.561], [7.178, 1.042, 23.379], [3.684, 9.395, 19.622], [8.834, 8.522, 19.209], [5.426, 7.441, 22.952], [3.723, 5.585, 17.705], [1.918, 8.695, 21.369], [8.929, 3.446, 21.372], [10.702, 9.957, 19.676], [7.123, 9.904, 19.649], [0.627, 9.132, 13.515], [1.926, 0.722, 21.563], [3.673, 4.854, 21.859], [5.425, 5.968, 21.566], [2.065, 3.068, 19.253], [7.13, 4.575, 19.783], [7.178, 3.483, 23.327], [6.02, 9.405, 17.448], [8.929, 0.722, 21.56], [4.06, 2.096, 15.578], [10.621, 6.181, 16.224], [1.925, 3.444, 21.376], [3.672, 8.734, 23.32], [7.176, 6.293, 23.379], [8.929, 2.189, 22.954], [7.176, 4.855, 21.856], [7.072, 5.939, 18.283], [5.428, 8.694, 21.369], [8.272, 7.406, 17.571], [3.683, 4.642, 19.62], [7.218, 0.599, 17.885], [1.942, 4.394, 17.606], [5.574, 1.83, 17.415], [10.727, 4.571, 19.746], [8.928, 7.441, 22.952], [10.537, 7.463, 19.228], [10.672, 3.481, 23.33], [10.654, 0.704, 17.753], [2.587, 0.65, 16.113], [1.923, 7.442, 22.953], [2.316, 6.939, 18.304], [10.673, 6.29, 23.381], [10.677, 10.103, 21.854], [10.676, 1.038, 23.381], [1.924, 5.97, 21.565], [5.516, 8.57, 19.325], [8.889, 4.859, 17.932], [0.631, 1.102, 15.818], [10.922, 5.85, 18.09], [3.676, 3.484, 23.332], [1.926, 2.188, 22.958], [2.946, 5.617, 12.249], [5.281, 2.302, 16.147], [9.216, 8.105, 15.384], [8.472, 6.56, 13.16], [7.455, 0.53, 15.647], [10.094, 7.914, 11.583], [6.623, 7.04, 11.243], [7.458, 3.798, 12.632], [5.144, 6.988, 18.191], [8.834, 2.824, 14.549], [8.964, 10.0, 17.739], [3.903, 6.0, 15.698], [11.044, 3.99, 15.133], [5.532, 4.508, 17.707], [5.466, 10.736, 13.747], [7.172, 7.314, 19.777], [5.15, 9.086, 16.42]]}, "run_times": ["melt and quench of 2 cells with the learned potential PET-MAD, 64 runs (161 atoms): 2,412 to 5,776 s each on 4 vCPUs (AMD EPYC, Intel Xeon).", "r²SCAN relaxation, 127 runs (161 atoms): 145 to 1,361 s each on 16 vCPUs (AMD EPYC, Intel Xeon).", "HSE06 single point, 4 runs (161 atoms): 415 to 1,049 s each on 16 vCPUs (AMD EPYC, Intel Xeon)."]}